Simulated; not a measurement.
{"material": "amorphous Nb₃₈Ti₂₈W₁₈Zr₁₆ oxide", "nominal_atomic_percent": {"Nb": 11.28, "O": 70.33, "Ti": 8.31, "W": 5.34, "Zr": 4.75}, "how_its_cells_were_made": "The learned potential PET-MAD-S 1.6 cooled 6 melts of about 100 atoms (starting temperature 3400 to 4000 K) at 76 to 88 K/ps, with its pressure corrected to DFT's, to 45% of their starting temperature, and then to 300 K in a few ps. VASP, in r²SCAN+rVV10 without spin, then relaxed each glass's atoms and volume at 0 K. Springs kept the hot anions from pairing. So fast a quench leaves more disorder than a real glass has, and the composition may really crystallise or unmix.", "cell": "Number 4 of 6. One cell's values scatter about the glass's.", "atoms_in_the_cell": {"Nb": 12, "O": 71, "Ti": 8, "W": 5, "Zr": 5}, "structure": {"method": "A learned potential's quench, last relaxed in r²SCAN+rVV10 by our DFT code.", "cubic_cell_side_angstrom": 11.162, "positions_angstrom": {"Nb": [[10.39, 8.09, 3.26], [2.71, 0.93, 4.94], [6.29, 5.9, 5.71], [6.54, 4.4, 8.71], [0.28, 6.55, 6.82], [2.62, 9.72, 2.06], [2.98, 2.49, 7.81], [0.18, 7.45, 0.36], [7.33, 6.08, 2.38], [6.15, 8.96, 1.86], [2.62, 2.24, 1.67], [3.69, 6.53, 3.33]], "O": [[3.85, 7.14, 8.8], [10.02, 7.82, 10.24], [6.17, 6.17, 7.72], [2.78, 10.04, 0.09], [1.12, 8.74, 1.6], [2.07, 10.32, 5.38], [8.4, 10.84, 4.88], [6.53, 2.03, 5.41], [7.2, 1.33, 2.48], [8.73, 7.64, 3.68], [5.3, 8.27, 10.84], [1.6, 7.76, 10.38], [4.93, 0.95, 0.39], [4.47, 9.77, 1.88], [0.26, 5.49, 11.11], [2.09, 1.37, 11.09], [6.66, 9.72, 3.52], [7.52, 7.7, 1.2], [6.19, 4.96, 1.47], [10.8, 3.89, 3.55], [9.29, 10.08, 9.13], [5.45, 3.32, 10.19], [9.72, 6.53, 7.54], [5.48, 8.77, 7.98], [6.54, 7.68, 5.46], [3.73, 5.94, 1.6], [3.01, 9.79, 8.65], [0.64, 1.23, 4.72], [0.0, 6.59, 2.3], [2.96, 8.25, 3.41], [7.3, 5.38, 4.18], [9.43, 11.08, 0.56], [6.11, 0.02, 9.11], [4.62, 5.74, 4.95], [0.49, 10.49, 10.02], [6.85, 2.39, 8.24], [1.91, 7.9, 6.7], [7.3, 4.33, 6.66], [8.45, 8.89, 6.85], [1.63, 3.36, 8.87], [5.6, 7.25, 2.82], [4.09, 3.23, 1.29], [9.93, 8.67, 1.46], [10.66, 10.86, 6.57], [6.03, 10.5, 6.04], [2.2, 2.65, 6.05], [11.08, 8.72, 7.72], [3.73, 0.87, 6.6], [3.13, 4.99, 10.46], [10.81, 9.86, 4.25], [7.59, 8.01, 9.42], [9.32, 1.97, 5.73], [1.32, 0.72, 8.3], [2.61, 2.53, 3.61], [2.25, 5.45, 3.89], [9.66, 2.82, 0.97], [7.51, 1.65, 10.95], [9.86, 1.49, 8.59], [6.97, 10.12, 0.66], [0.47, 4.88, 6.15], [3.76, 1.08, 9.09], [9.74, 1.1, 3.04], [0.04, 7.59, 5.12], [8.08, 4.62, 9.4], [8.87, 5.44, 1.67], [4.3, 3.63, 7.75], [5.68, 5.76, 10.09], [1.32, 6.16, 8.43], [2.14, 0.29, 2.5], [1.35, 3.45, 1.39], [4.3, 0.58, 4.01]], "Ti": [[9.26, 8.18, 8.28], [0.65, 9.29, 5.91], [1.54, 4.92, 9.8], [4.68, 4.77, 0.37], [8.69, 1.36, 1.31], [7.68, 2.56, 6.61], [7.33, 9.37, 5.5], [2.35, 7.94, 8.61]], "W": [[10.66, 0.0, 8.42], [5.91, 1.49, 10.25], [5.76, 7.54, 9.33], [2.23, 11.14, 9.94], [10.06, 0.65, 4.69]], "Zr": [[4.8, 10.63, 7.75], [1.27, 3.87, 4.56], [6.33, 0.6, 4.03], [8.68, 9.33, 11.12], [10.59, 4.39, 1.66]]}}, "density": {"method": "The volume that VASP's r²SCAN+rVV10 gave after the learned potential's quench.", "known_error": "It was 4% from the measured density (root mean square) in 45 oxide glasses and dense films.", "g_per_cm3": 4.79}, "thermal_conductivity": {"method": "Calculated by the harmonic theory of Allen and Feldman, in r²SCAN+rVV10 without spin, by our plane-wave PAW DFT code. That relaxed the cell's atoms again at its volume, to 0.003 eV/Å, and found its force constants by perturbation theory, at 500 eV and Γ. They were interpolated to 4×4×4 wavevectors, with the long-ranged forces of the Born charges. A mode's diffusivity sums its couplings to the others by the heat flux, and we gave that sum's delta function a Gaussian's standard deviation of 1.1 meV, which is four spacings of the lower half of the modes. The modes have Bose–Einstein statistics, and the structure is frozen at every temperature. Anharmonicity, the long free paths of sound waves, any electrons' heat and a film's interfaces are left out.", "known_error": "It usually reads low, and it failed its check on films. For about 55 bulk oxide glasses at room temperature, it gave a median 0.8 of the measured value, and 0.65 to 1.1 for eight in ten. About a quarter of those were measured as diffusivities, which we multiplied by our own heat capacities. For 19 oxide and nitride films the median was 0.8 too, but that range was 0.5 to 1.6, and it predicted the changes between one laboratory's films no better than assuming none. In–Zn and In–Ga–Zn oxides read 0.45 to 0.75, and no oxide of Hf or Zr could be checked. Other temperatures are nearly unchecked, and the cold values can be much lower still, as Si₃N₄'s was at 100 K.", "at_300_k_w_per_m_k": 0.79, "along_x_y_and_z_at_300_k_w_per_m_k": [0.781, 0.711, 0.88], "by_temperature_w_per_m_k": {"100 K": 0.398, "150 K": 0.548, "200 K": 0.654, "250 K": 0.732, "300 K": 0.79, "400 K": 0.867, "500 K": 0.913, "600 K": 0.942}}, "dielectric_response": {"method": "Perturbation theory in r²SCAN+rVV10 by our DFT code, on a shifted 2×2×2 mesh, with the ions' part from the harmonic modes at Γ. One soft mode can dominate that part in a cell.", "known_error": "These weren't themselves checked against measurements. In 356 oxide cells both constants were a median 2% above those of a method in VASP, whose static constant erred by about 25% against measured oxides. That one was 1.6 to 1.8 times too high for five of nine films with much La or Zr, and only 0.4 to 0.6 of the four highest measured constants, those of Nb₂O₅, SrTa₂O₆, LaLuO₃ and a bismuth borate.", "electronic_dielectric_constant": 4.57, "static_dielectric_constant": 20.0, "mean_born_charges_e": {"Nb": 5.92, "O": -2.44, "Ti": 5.33, "W": 6.22, "Zr": 5.72}}, "run_times": ["r²SCAN+rVV10 relaxation, perturbation theory with a field and Allen–Feldman sums in our DFT code (101 atoms): 720 s on 16 vCPUs (AMD EPYC)."]}